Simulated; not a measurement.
{"formula": "Y2CH2", "space_group": "P-3m1", "property": "orbital make-up of the electronic states", "method": {"name": "r²SCAN, with Löwdin's projections of the states", "program": "our DFT code", "known_error": "In our tests on 61 crystals, our DFT code and VASP agreed within 0.05 eV on a centre and 1 point on a share nine times in ten, but another choice of orbitals often changes a share by 10 to 60% of itself, and typically moves a centre by 0.1 eV, or by 0.3 for an early metal's d and 0.7 for a metal's p."}, "notes": ["Our DFT code projects the states on free atoms' orbitals, made orthogonal by Löwdin's method, and our own script averages over energy, so counts and shares are approximate.", "A shell's centre is the mean energy of the middle 80% of its filled states, over all its element's atoms, and its marks are the means around their 10% and 90% points. Its count includes its share of the bonds, so a formally empty shell has one too.", "Energies are from the Fermi level, and states are counted down to −12 eV, or −17 for Y 4d and C 2p. A shell may have gaps between its marks, so its centre is a mean and needn't be a level. Weight in a distant band can pull a mark far out, and the centre too.", "Densities of states are of both spins, and are converged to about 5%, except beside narrow peaks and in dips. Those at the Fermi level are averaged over about 0.1 eV, so beside a steep edge they take in its tail.", "The rest of the states lies in shells that aren't named, such as most elements' outer s, or in no orbital, as between the atoms. Most metals' empty p shells aren't projected on, so their neighbours' counts and shares take in part of that weight.", "The d shell of Y is wide enough to take in part of the neighbours' states, so its weight in the filled states and at the Fermi level can be too high."], "structure": {"cell": {"a": 3.665, "c": 6.007}, "sites": [["Y", "2d", "1/3", "2/3", 0.2245], ["C", "1a", 0, 0, 0], ["H", "2d", "1/3", "2/3", 0.6102]], "relaxed_in": "r²SCAN", "starting_structure": "a measured one, of the deuterated compound, from the Crystallography Open Database"}, "values": {"filled_shells": {"Y 4d": {"electrons_per_atom": 1.8, "centre_eV": null, "lower_mark_eV": null, "upper_mark_eV": -0.8}, "C 2p": {"electrons_per_atom": 3.4, "centre_eV": -1.15, "lower_mark_eV": -2.0, "upper_mark_eV": -0.8}, "H 1s": {"electrons_per_atom": 1.2, "centre_eV": -4.33, "lower_mark_eV": -5.6, "upper_mark_eV": -2.4}}, "states_at_the_fermi_level_per_eV_per_atom": 0.055, "mean_states_per_eV_per_atom_in_ranges_from_the_fermi_level": {"−1.5 to 0 eV": 0.64, "−0.3 to 0 eV": 0.024, "0 to 0.3 eV": 0.14, "0 to 1.5 eV": 0.22}, "shares_at_the_fermi_level_percent": {"Y 4d": 77, "C 2p": 10, "H 1s": 7, "the rest": 6}, "states_at_the_fermi_level_per_eV_per_atom_of_its_element": {"Y 4d": 0.11, "C 2p": 0.028, "H 1s": 0.009}}, "ground_state": {"method": "r²SCAN", "program": "our DFT code", "energy_above_hull_meV_per_atom": 0, "magnetic_order": "none"}, "notes_on_the_results": {"notes": ["Part of Y 4d lies far down, among the s bands, which pull its lower mark down to −7.3 eV, and can pull its centre too, which comes out at −2.55 eV, so neither is given as a value.", "Within 1.5 eV of the Fermi level the density of states, per eV and atom and averaged over about 0.1 eV, is highest (1.61) at −0.90 eV. It stays above half of that from −1.33 to −0.73 eV. Within 1.5 eV of the Fermi level it is lowest (0.019) at −0.20 eV."]}, "run_times": {"this_property": ["Our DFT code, r²SCAN single point with density of states (5 atoms, 726 k-points, 4,851-point k-mesh for the density of states): 11 s on 4 vCPUs (AMD EPYC)."]}}